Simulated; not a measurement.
{"formula": "C12H11NO4", "space_group": "P-1", "property": "refractive index and optical absorption", "method": {"name": "r²SCAN+rVV10 by independent particles, moved to HSE06's gap, without excitons, local fields, phonons or spin–orbit coupling", "program": "dft", "known_error": "In our tests on three crystals of molecules or rare-gas atoms the refractive index was 6 to 9% too high, partly because their relaxed cells are denser than the measured ones."}, "notes": ["Local fields, which are strong in a molecule or a molecular ion, would lower the index most along its bonds, and can halve the birefringence, though they hardly changed a carbonate's.", "The onsets rest on HSE06's gap, which is too narrow in such crystals, and leave out excitons, which lower a real edge and so take back much of that error, or reverse it. In our two tests, that gap lay 0.3 and 0.4 eV above the measured edge of absorption.", "Coordinates of k are in the reciprocal axes of the conventional cell.", "The remaining notes are on the crystal's structure and ground state.", "In a crystal of molecules, the gap in r²SCAN+rVV10 was typically 35 to 45% narrower than by G₀W₀ in our tests."], "caution": "Some of these results are doubtful; see the notes after them.", "values": {"refractive_index_at_long_wavelengths": 1.74, "electronic_permittivity": 3.02, "refractive_index_at_589_nm": 1.78, "refractive_index_at_589_nm_by_polarisation": {"at 15° from a": 1.59, "at 33° from b": 1.79, "at 33° from c": 1.94}, "birefringence_at_long_wavelengths": 0.312, "birefringence_at_589_nm": 0.359, "abbe_number": 24, "onset_of_direct_absorption_at_1_per_μm_eV": 4.01, "onset_above_band_gap_eV": 0.09, "onset_of_direct_absorption_at_10_per_μm_eV": 4.11, "direct_absorption_at_589_nm_per_μm": 0, "efficiency_of_an_ideal_solar_cell_0.5_μm_thick_by_direct_absorption_percent": 0.0}, "structure": {"cell": {"a": 6.877, "b": 8.542, "c": 8.954, "alpha": 90.59, "beta": 104.61, "gamma": 91.59}, "sites": [["C", "2i", 0.1651, 0.2315, 0.4089], ["C", "2i", 0.1737, 0.3507, 0.286], ["C", "2i", 0.2045, 0.3211, 0.5554], ["C", "2i", 0.2158, 0.2776, 0.7054], ["C", "2i", 0.226, 0.0693, 0.3925], ["C", "2i", 0.2455, 0.4764, 0.521], ["C", "2i", 0.2556, 0.9186, 0.011], ["C", "2i", 0.2689, 0.3921, 0.8223], ["C", "2i", 0.2485, 0.636, 0.2864], ["C", "2i", 0.3015, 0.591, 0.6354], ["C", "2i", 0.3125, 0.5455, 0.7868], ["C", "2i", 0.3112, 0.0256, 0.2598], ["H", "2i", 0.1333, 0.8547, 0.9317], ["H", "2i", 0.1823, 0.6189, 0.1631], ["H", "2i", 0.1834, 0.1571, 0.7308], ["H", "2i", 0.2729, 0.3627, 0.9404], ["H", "2i", 0.2916, 0.0091, 0.4995], ["H", "2i", 0.1692, 0.7277, 0.3296], ["H", "2i", 0.299, 0.0237, 0.9581], ["H", "2i", 0.3359, 0.7112, 0.6112], ["H", "2i", 0.3557, 0.6328, 0.8787], ["H", "2i", 0.3868, 0.847, 0.0512], ["H", "2i", 0.4076, 0.6694, 0.3068], ["O", "2i", 0.0202, 0.1049, 0.3667], ["O", "2i", 0.145, 0.3249, 0.148], ["O", "2i", 0.1773, 0.9628, 0.1405], ["O", "2i", 0.4901, 0.0426, 0.2698], ["N", "2i", 0.2226, 0.4914, 0.3618]], "relaxed_in": "r²SCAN+rVV10", "starting_structure": "a measured one from the Crystallography Open Database"}, "ground_state": {"method": "r²SCAN+rVV10", "program": "dft", "energy_above_hull_meV_per_atom": 259, "magnetic_order": "none"}, "notes_on_the_results": {"notes": ["Every transition is moved up by 0.80 eV, which makes the least direct gap 4.00 eV, as in HSE06. The band gap in HSE06 is 3.92 eV, and without phonons nothing is absorbed between the two.", "The transition across r²SCAN+rVV10's least direct gap, at a point near k = (−0.18, 0.38, 0.08), is weak: its Kane energy 2|p|²/m is 0.03 eV, as a mean over polarisations. The first transition at that point whose mean Kane energy is 1 eV or more lies 1.10 eV higher.", "Some polarisation reaches 1 per μm at 4.00 eV, but from 4.46 to 4.78 eV none does, and only at 5.09 eV do they all. The first polarisation lies at 36° from c and the last at 36° from a, 54° apart. In between, the strongest absorption falls back to 0.00 per μm, at 4.61 eV.", "Up to 11 eV, the mean ε₂, smoothed by 0.1 eV, has 5 peaks, of which the lowest in energy and the most prominent are 0.79 at 4.2 eV, 4.7 at 5.3 eV, 3.9 at 6.2 eV and 1.3 at 7.1 eV.", "A weaker band lies below the main absorption, and the onset at 1 per μm may be either's.", "The remaining notes are on the crystal's structure and ground state.", "Its volume ends 7% smaller than in the measured structure from which it began. The calculation leaves out thermal and zero-point expansion."]}, "run_times": {"this_property": ["HSE06 single point with band energies (56 atoms, 12 k-points, bands at 7 k-points): 44 s on 16 vCPUs (Intel Xeon).", "r²SCAN+rVV10 single point with independent-particle optics (56 atoms, 36 k-points, 217 bands, k·p interpolation between the k-points): 29 s on 16 vCPUs (AMD EPYC).", "r²SCAN+rVV10 single point with independent-particle optics (56 atoms, 36 k-points, 1 k-point for the optics, 77 empty bands): 36 s on 16 vCPUs (Intel Xeon).", "Together these used 29 vCPU-minutes."]}}